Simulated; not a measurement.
{"formula": "Cu2AuPS4", "space_group": "I-42m", "property": "effective masses", "method": {"name": "r²SCAN without spin–orbit coupling or phonons, as the bare bands' conductivity masses, averaged over each edge's carriers at 300 K", "program": "The DFT code and BoltzTraP2 26.3.1"}, "notes": ["A carrier's mass is the harmonic mean over directions.", "The distance to the next band is the least at one k-point, among the states within 0.1 eV of the edge.", "Spin–orbit coupling on its heavy atoms can change the masses markedly.", "Coordinates of k are in the reciprocal axes of the conventional cell.", "The remaining notes are on the crystal's structure and ground state.", "r²SCAN puts Cu's and Ag's filled d levels too high, so such a compound's gap is typically 0.6 to 1.1 eV too narrow, and can close."], "caution": "Some of these results are doubtful; see the notes after them.", "values": {"electron_mass_mₑ": 0.22, "electron_masses_by_direction_mₑ": {"in the ab plane": 0.21, "along c": 0.23}, "electron_density_of_states_mass_mₑ": 0.21, "effective_density_of_conduction_states_at_300_K_per_cm3": 2.3e+18, "conduction_bottom_at": "Γ", "distance_to_the_next_conduction_band_eV": 0.71, "hole_mass_mₑ": 0.98, "hole_masses_by_direction_mₑ": {"in the ab plane": 0.82, "along c": 1.6}, "hole_density_of_states_mass_mₑ": 3.0, "effective_density_of_valence_states_at_300_K_per_cm3": 1.3e+20, "valence_top_at": "near k = (0.61, 0, 0)", "distance_to_the_next_valence_band_eV": 0.08}, "structure": {"cell": {"a": 5.42, "c": 9.951}, "sites": [["Cu", "4d", 0, 0.5, 0.25], ["Au", "2a", 0, 0, 0], ["P", "2b", 0, 0, 0.5], ["S", "8i", 0.2173, 0.2173, 0.3737]], "relaxed_in": "r²SCAN", "starting_structure": "a calculated one from the Alexandria database"}, "ground_state": {"method": "r²SCAN", "program": "dft", "energy_above_hull_meV_per_atom": 59, "magnetic_order": "none"}, "notes_on_the_results": {"notes": ["The gap of these bands, 1.07 eV, is well under HSE06's with spin–orbit coupling, 1.83, so a light band's mass is probably too light."], "on_the_method": {"known_error": "These bands' gap is far from HSE06's, which our tests don't cover, and a light band's mass can then be off by a factor of two or more."}}, "run_times": {"this_property": ["r²SCAN single point with band energies, 2 runs (8 atoms, 75 k-points): 15 s (bands at 50 k-points) and 17 s (bands at 75 k-points) on 4 vCPUs (Intel Xeon).", "r²SCAN single point with band energies, 4 runs (8 atoms, 75 k-points): from 10 s (bands at 273 k-points) to 12 s (bands at 320 k-points) on 16 vCPUs (AMD EPYC), summing to 44 s.", "BoltzTraP2, band interpolation and Boltzmann transport (8 atoms, 4 bands, 613 irreducible k-points): 25 s on 4 vCPUs (AMD EPYC).", "Together these used 16 vCPU-minutes."]}}